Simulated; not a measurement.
{"material": "amorphous SiO₂/largely crystalline HfO₂ with an oxide layer of 75% Ce and 25% Nb", "family": "dipole layers between amorphous silica and largely crystalline hafnia", "design": {"dopant": "Nb", "codopant": "Ce", "share": 75}, "added_cations_1e14_per_cm2": {"Ce": 5.44, "Nb": 1.81}, "method": "Learned potentials made this structure. NEP89 quenched the two films, and PET-MAD relaxed them, and then, with every mass set to 25 u, melted the middle of the stack at 5000 K, held it at 3200 K for 4.5 ps, cooled it to 1400 K in 9 ps and then to 100 K, and relaxed it. r²SCAN at 500 eV (PAW, Γ point, dipole correction) then relaxed it for up to 12 steps, towards 0.12 eV/Å. Atoms tagged 0 stayed where the potentials put them, and those tagged 2 moved as one body. The undoped stacks' and crystalline oxides' values were calculated beforehand in the DFT code, with the same PAW files. A threshold shift is the vacuum step of a blank, which is the same stack with a layer of HfO₂, less this stack's.", "check_against_measurements": "This method missed its check: for six elements, differences between mean shifts were 0.32 V off, where 0.25 was allowed and predicting no change gives 0.44. That supports a large change's direction, and not its size. The other quantities are unchecked. No measured shift was compared for Ce. No measured shift was compared for Nb.", "limits": "There is no silicon channel, gate metal or fixed charge, and the layer was put at the interface by hand. The potentials have no explicit long-range electrostatics. PET-MAD's energies favour large dipoles more than r²SCAN's do, so it probably exaggerates differences between layers. The slab's free faces can set its gap. The melt's height is fixed by an assumed volume for each oxide, which the added thickness mostly repeats.", "note": "This is one small glass. Its step scatters from glass to glass by 0.6 to 1.2 V, depending on the layer, so only the mean of many is a prediction. A state's shares are as the DFT code divides it among the atoms, and another division would give other shares.", "zero_of_the_shifts": "The blank only adds HfO₂ to HfO₂, which should shift nothing, yet its vacuum step lies 0.26 ± 0.05 V from that of the stack with no layer, for an unknown cause. So the zero of these shifts is unsure by about that much, and those from the blank were mostly more negative than the measured ones.", "threshold_shift_of_all_cells_V": {"mean": -0.548, "standard_error": 0.058, "cells": 121, "mean_from_the_stack_with_no_layer": -0.285}, "r2SCAN": {"vacuum_step_hafnia_less_silica_eV": -1.217, "slab_gap_eV": 1.849, "highest_filled_state_shares": {"Si": 0.0, "O": 0.93, "Hf": 0.03, "Nb": 0.0, "Ce": 0.03}, "lowest_empty_state_shares": {"Si": 0.0, "O": 0.04, "Hf": 0.0, "Nb": 0.0, "Ce": 0.96}, "threshold_shift_V": -0.176, "largest_force_left_eV_per_angstrom": 0.097, "dopants": {"Ce": {"effective_coordination_number": 4.89, "oxygen_bond_angstrom": 2.22, "share_of_its_oxygens_on_Si": 0.08, "share_of_its_oxygens_on_Hf": 0.58}, "Nb": {"effective_coordination_number": 4.33, "oxygen_bond_angstrom": 1.896, "share_of_its_oxygens_on_Si": 0.3, "share_of_its_oxygens_on_Hf": 0.1}}, "Si_O_Si_bridges": 46, "oxygens_on_one_Si": 4, "O_O_bonds": 0}, "structure_from_the_learned_potentials": {"cell_angstrom": [10.5, 10.5, 30.0], "elements": "Si O O O O O O O O O Si Si O Si O O O O O Si O O Si Si Si O O Si O O O O O Si Si Si Si O O O Si O Si O O Si O Si O O O O O O O Si Si O O Si O Si Si O O Si O O O O O Si Hf Hf O Hf Hf O O O Hf O Hf O O O O O O O O O O O Hf Hf O O O O O O O O O O O Hf O O O Hf O Hf Hf O Hf O O Hf O Hf Hf O O Hf O O Hf O O Hf Hf O Hf O O O Hf O Hf O O Hf O O O O O Nb O O O Ce Ce O O O O Ce O O Ce O O O Ce Ce Nb", "tags": "0100100000001111101000011001101000111101010101101010101100100110000111101112121222122222222111221122211212211212121112121222111221112121111212211111111111111111111111111", "positions_angstrom": [[1.001, 0.464, 6.431], [0.867, 9.29, 10.217], [0.733, 9.462, 5.804], [10.414, 1.648, 6.09], [2.893, 8.921, 12.116], [9.079, 9.995, 8.768], [3.467, 5.588, 7.643], [7.79, 6.24, 5.443], [2.524, 7.428, 5.818], [0.857, 7.606, 7.756], [3.625, 1.691, 6.895], [9.263, 5.832, 6.026], [5.572, 8.214, 15.718], [4.304, 9.723, 11.89], [7.468, 0.725, 12.251], [6.104, 2.787, 12.588], [7.687, 6.795, 11.464], [1.061, 4.887, 7.993], [0.933, 0.084, 12.481], [0.24, 6.236, 8.386], [2.949, 3.075, 7.382], [9.174, 3.035, 8.123], [0.988, 7.881, 6.154], [8.873, 5.873, 10.776], [2.363, 3.915, 11.409], [4.939, 6.402, 5.495], [7.831, 2.153, 6.065], [0.279, 1.515, 11.868], [10.177, 6.458, 9.907], [4.55, 7.909, 7.575], [5.724, 6.844, 18.683], [6.599, 3.22, 8.123], [0.977, 0.293, 8.037], [2.572, 4.368, 8.256], [6.727, 1.875, 11.387], [0.058, 10.409, 9.331], [0.522, 6.128, 12.674], [7.403, 9.122, 10.619], [10.41, 6.859, 5.433], [5.449, 8.515, 12.251], [3.802, 6.824, 6.61], [7.845, 2.438, 10.386], [9.294, 2.764, 6.499], [8.102, 4.832, 9.816], [5.089, 1.95, 6.227], [6.518, 7.873, 11.129], [2.768, 4.158, 9.84], [7.906, 3.385, 9.1], [5.36, 1.784, 10.415], [3.947, 0.714, 8.128], [4.377, 0.699, 12.581], [9.305, 6.053, 7.65], [10.272, 1.105, 10.378], [6.349, 5.993, 7.605], [4.35, 2.549, 14.553], [4.588, 2.308, 12.977], [7.565, 9.588, 9.099], [6.233, 4.165, 5.668], [0.626, 7.735, 12.325], [6.339, 5.727, 5.998], [6.504, 0.295, 8.873], [5.0, 0.596, 9.367], [1.285, 9.12, 11.786], [2.498, 0.951, 5.983], [7.126, 8.416, 8.08], [6.422, 2.822, 6.536], [9.533, 4.225, 5.774], [0.742, 1.97, 15.902], [5.645, 7.234, 9.909], [3.649, 3.364, 12.186], [4.416, 9.898, 10.283], [5.906, 7.376, 8.31], [1.774, 2.759, 20.423], [8.868, 2.668, 20.469], [4.528, 5.548, 14.16], [8.827, 6.979, 24.138], [5.303, 7.852, 20.501], [1.823, 8.233, 22.554], [4.096, 9.458, 20.612], [1.826, 0.258, 22.748], [3.576, 9.645, 23.037], [5.326, 8.233, 22.556], [7.088, 5.324, 19.426], [0.079, 5.829, 24.561], [3.576, 3.022, 24.509], [8.826, 5.506, 22.752], [0.076, 8.269, 24.51], [5.324, 2.982, 22.552], [7.072, 3.021, 24.508], [7.075, 8.271, 24.513], [3.577, 0.582, 24.562], [9.433, 10.487, 14.676], [3.516, 6.867, 20.416], [9.011, 7.638, 15.968], [3.576, 4.394, 23.037], [0.076, 9.644, 23.04], [3.569, 4.116, 20.827], [3.542, 0.131, 17.095], [0.077, 3.02, 24.506], [7.075, 0.582, 24.567], [1.826, 2.984, 22.552], [6.993, 9.329, 20.786], [10.44, 6.724, 20.566], [3.577, 5.831, 24.564], [6.373, 9.772, 17.645], [8.825, 8.233, 22.556], [5.328, 0.258, 22.748], [0.099, 0.058, 19.141], [1.809, 5.335, 12.012], [5.325, 5.508, 22.749], [8.611, 6.606, 18.728], [7.076, 9.644, 23.042], [10.425, 5.11, 16.918], [1.828, 6.978, 24.136], [5.276, 2.722, 20.448], [0.04, 4.096, 20.871], [7.171, 0.228, 19.279], [8.825, 0.257, 22.753], [5.495, 4.138, 18.985], [5.327, 1.729, 24.136], [8.726, 9.217, 18.848], [8.826, 1.729, 24.137], [5.325, 6.979, 24.138], [7.074, 5.832, 24.562], [1.489, 6.705, 18.578], [3.431, 0.285, 19.123], [3.49, 1.64, 20.666], [0.077, 0.581, 24.563], [1.827, 1.73, 24.135], [1.663, 8.36, 14.996], [10.445, 9.299, 20.852], [1.682, 7.794, 20.387], [7.074, 4.395, 23.037], [0.079, 1.543, 20.707], [0.077, 4.394, 23.036], [7.102, 1.636, 20.762], [7.074, 4.095, 20.997], [8.421, 2.753, 15.083], [8.782, 7.944, 20.439], [1.829, 5.508, 22.746], [10.453, 5.242, 19.049], [3.572, 8.272, 24.507], [8.825, 2.983, 22.554], [5.163, 10.212, 15.967], [2.919, 6.191, 16.099], [8.856, 1.263, 18.884], [6.616, 0.616, 14.996], [1.9, 9.372, 19.279], [1.708, 1.365, 18.839], [3.578, 4.282, 15.202], [0.36, 5.932, 14.266], [3.77, 9.714, 14.621], [1.675, 4.112, 18.906], [10.32, 3.665, 15.097], [7.478, 7.954, 17.102], [7.094, 6.766, 20.876], [9.788, 2.119, 12.968], [1.945, 3.897, 14.524], [5.344, 1.197, 19.015], [1.44, 0.061, 15.626], [1.318, 2.705, 11.52], [0.439, 9.769, 17.186], [0.662, 7.071, 16.278], [8.715, 4.077, 18.994], [9.684, 5.375, 12.086], [3.842, 3.892, 16.991], [3.532, 5.301, 18.611], [3.817, 7.567, 14.53], [8.218, 1.131, 14.09]]}, "structure_after_r2SCAN": {"cell_angstrom": [10.5, 10.5, 30.0], "elements": "Si O O O O O O O O O Si Si O Si O O O O O Si O O Si Si Si O O Si O O O O O Si Si Si Si O O O Si O Si O O Si O Si O O O O O O O Si Si O O Si O Si Si O O Si O O O O O Si Hf Hf O Hf Hf O O O Hf O Hf O O O O O O O O O O O Hf Hf O O O O O O O O O O O Hf O O O Hf O Hf Hf O Hf O O Hf O Hf Hf O O Hf O O Hf O O Hf Hf O Hf O O O Hf O Hf O O Hf O O O O O Nb O O O Ce Ce O O O O Ce O O Ce O O O Ce Ce Nb", "tags": "0100100000001111101000011001101000111101010101101010101100100110000111101112121222122222222111221122211212211212121112121222111221112121111212211111111111111111111111111", "positions_angstrom": [[1.001, 0.464, 6.431], [0.826, 9.183, 10.167], [0.733, 9.462, 5.804], [10.414, 1.648, 6.09], [2.886, 8.731, 11.944], [9.079, 9.995, 8.768], [3.467, 5.588, 7.643], [7.79, 6.24, 5.443], [2.524, 7.428, 5.818], [0.857, 7.606, 7.756], [3.625, 1.691, 6.895], [9.263, 5.832, 6.026], [5.416, 7.77, 15.585], [4.296, 9.566, 11.866], [7.451, 0.599, 12.141], [6.102, 2.623, 12.634], [7.734, 6.748, 11.494], [1.061, 4.887, 7.993], [0.981, -0.069, 12.45], [0.24, 6.236, 8.386], [2.949, 3.075, 7.382], [9.174, 3.035, 8.123], [0.988, 7.881, 6.154], [8.891, 5.836, 10.759], [2.382, 3.804, 11.406], [4.939, 6.402, 5.495], [7.831, 2.153, 6.065], [0.318, 1.38, 11.883], [10.184, 6.45, 9.906], [4.55, 7.909, 7.575], [5.534, 6.3, 18.538], [6.599, 3.22, 8.123], [0.977, 0.293, 8.037], [2.572, 4.368, 8.256], [6.716, 1.809, 11.36], [0.063, 10.359, 9.317], [0.524, 5.986, 12.65], [7.435, 9.05, 10.594], [10.41, 6.859, 5.433], [5.469, 8.403, 12.216], [3.802, 6.824, 6.61], [7.827, 2.445, 10.395], [9.294, 2.764, 6.499], [8.094, 4.839, 9.786], [5.089, 1.95, 6.227], [6.559, 7.805, 11.114], [2.744, 4.087, 9.835], [7.906, 3.385, 9.1], [5.335, 1.743, 10.416], [3.947, 0.714, 8.128], [4.315, 0.559, 12.518], [9.305, 6.053, 7.65], [10.306, 1.034, 10.387], [6.349, 5.993, 7.605], [4.265, 2.284, 14.513], [4.566, 2.141, 12.941], [7.565, 9.588, 9.099], [6.233, 4.165, 5.668], [0.628, 7.6, 12.309], [6.339, 5.727, 5.998], [6.504, 0.295, 8.873], [4.989, 0.548, 9.369], [1.285, 8.973, 11.714], [2.498, 0.951, 5.983], [7.126, 8.416, 8.08], [6.422, 2.822, 6.536], [9.533, 4.225, 5.774], [0.6, 1.636, 15.837], [5.688, 7.159, 9.9], [3.691, 3.259, 12.147], [4.457, 9.811, 10.257], [5.906, 7.376, 8.31], [1.561, 2.168, 20.272], [8.665, 2.081, 20.325], [4.422, 5.207, 14.128], [8.611, 6.356, 23.998], [5.107, 7.263, 20.369], [1.607, 7.611, 22.413], [3.906, 8.868, 20.438], [1.61, -0.364, 22.608], [3.36, 9.023, 22.897], [5.11, 7.611, 22.415], [6.888, 4.728, 19.285], [-0.137, 5.207, 24.421], [3.36, 2.4, 24.368], [8.61, 4.884, 22.612], [-0.14, 7.646, 24.37], [5.108, 2.36, 22.412], [6.856, 2.399, 24.367], [6.859, 7.649, 24.373], [3.361, -0.04, 24.422], [9.378, 10.132, 14.496], [3.311, 6.289, 20.278], [8.828, 7.127, 15.879], [3.36, 3.771, 22.897], [-0.14, 9.021, 22.9], [3.352, 3.519, 20.683], [3.383, -0.404, 16.916], [-0.139, 2.398, 24.366], [6.859, -0.041, 24.426], [1.61, 2.361, 22.412], [6.782, 8.72, 20.642], [10.24, 6.131, 20.453], [3.361, 5.209, 24.424], [6.244, 9.274, 17.464], [8.609, 7.611, 22.415], [5.112, -0.365, 22.608], [-0.112, -0.525, 19.004], [1.854, 5.234, 12.025], [5.109, 4.885, 22.608], [8.409, 6.034, 18.598], [6.86, 9.022, 22.902], [10.256, 4.699, 16.799], [1.612, 6.356, 23.995], [5.07, 2.132, 20.305], [-0.182, 3.493, 20.732], [6.977, -0.351, 19.156], [8.609, -0.365, 22.612], [5.281, 3.577, 18.862], [5.111, 1.106, 23.995], [8.526, 8.633, 18.731], [8.61, 1.107, 23.997], [5.11, 6.356, 23.998], [6.858, 5.21, 24.422], [1.278, 6.169, 18.474], [3.23, -0.292, 18.958], [3.278, 1.045, 20.506], [-0.139, -0.041, 24.422], [1.611, 1.108, 23.995], [1.615, 8.081, 15.025], [10.25, 8.693, 20.712], [1.47, 7.235, 20.264], [6.859, 3.772, 22.897], [-0.124, 0.942, 20.563], [-0.139, 3.772, 22.896], [6.897, 1.038, 20.634], [6.876, 3.489, 20.844], [8.306, 2.376, 15.064], [8.574, 7.341, 20.308], [1.613, 4.886, 22.605], [10.246, 4.682, 18.92], [3.356, 7.65, 24.367], [8.609, 2.36, 22.413], [5.066, 9.78, 15.811], [2.763, 5.782, 16.026], [8.65, 0.688, 18.743], [6.542, 0.175, 14.854], [1.7, 8.795, 19.122], [1.504, 0.784, 18.671], [3.388, 3.965, 15.138], [0.357, 5.74, 14.227], [3.778, 9.334, 14.354], [1.452, 3.556, 18.782], [10.184, 3.355, 14.995], [7.253, 7.382, 16.98], [6.885, 6.153, 20.742], [9.783, 1.896, 12.988], [1.798, 3.55, 14.371], [5.148, 0.626, 18.873], [1.264, -0.266, 15.54], [1.332, 2.601, 11.576], [0.21, 9.249, 17.043], [0.526, 6.761, 16.275], [8.518, 3.498, 18.845], [9.71, 5.235, 12.021], [3.591, 3.416, 16.899], [3.315, 4.755, 18.523], [3.665, 7.198, 14.388], [8.135, 0.803, 14.014]]}, "run_times": ["melt and quench of 2 cells with the learned potential PET-MAD, 64 runs (169 atoms): 2,095 to 5,695 s each on 4 vCPUs (AMD EPYC, Intel Xeon).", "r²SCAN relaxation, 127 runs (169 atoms): 546 to 6,864 s each on 16 vCPUs (AMD EPYC, Intel Xeon).", "HSE06 single point, 4 runs (169 atoms): 672 to 1,962 s each on 16 vCPUs (AMD EPYC, Intel Xeon).", "r²SCAN relaxation, with no result as it passed its time limit: 21,604 s on 16 vCPUs (Intel Xeon)."]}